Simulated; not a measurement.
{"formula": "ErAu", "space_group": "Pm-3m", "property": "relaxed structure and ground state", "method": {"name": "vdW-DF2", "program": "VASP 6.6.1", "in_general": "The crystal is relaxed with density functional theory in VASP, a plane-wave PAW code, using vdW-DF2, a nonlocal van der Waals functional, with spin. DFT starts from a learned potential's guess (PET-MAD or PET-OMat) where that lies near the starting structure, and from the starting structure too where the guess goes far. A few collinear magnetic orders are tried wherever a moment survives, and the relaxation keeps the starting symmetry unless such an order lowers it. All this is at 0 K, for perfectly ordered crystals, without zero-point energy, spin–orbit coupling or a Hubbard U. VASP gives the energies, forces and stresses, and our own optimiser moves the atoms and the cell, with the stress corrected for the finite cutoff.", "caveats": ["Holding 4f in the core can leave false steps in formation energy against La and Lu, which keep it in the valence. We haven't measured them in vdW-DF2. A frozen 4f shell overstates the lanthanides' contraction. In our r²SCAN tests against measured cells, insulators' volumes were typically 2% too large with Pr or Nd and 1 to 2% too small with Dy to Tm, against 0.5% too large with Y, La or Lu.", "Our PAW files hold the 4f electrons of Er in the core, as those of a trivalent ion, so its 4f moments and levels are left out unless a method treats that shell by name."]}, "notes": ["Er is calculated as trivalent, with its 4f electrons held in the core, so their moment and levels are left out.", "Holding 4f in the core can leave false steps in formation energy against La and Lu, which keep it in the valence. We haven't measured them in vdW-DF2. A frozen 4f shell overstates the lanthanides' contraction. In our r²SCAN tests against measured cells, insulators' volumes were typically 2% too large with Pr or Nd and 1 to 2% too small with Dy to Tm, against 0.5% too large with Y, La or Lu."], "values": {"volume_Å3_per_atom": 24.52, "density_g_per_cm3": 12.33, "formation_energy_eV_per_atom": -0.945, "band_gap_eV": 0.0, "magnetic_order_without_4f_moments": "none"}, "structure": {"cell": {"a": 3.66}, "sites": [["Er", "1a", 0, 0, 0], ["Au", "1b", 0.5, 0.5, 0.5]], "relaxed_in": "vdW-DF2", "starting_structure": "a measured one from the Crystallography Open Database", "before_relaxation": {"space_group": "Pm-3m", "cell": {"a": 3.535}, "sites": [["Er", "1a", 0, 0, 0], ["Au", "1b", 0.5, 0.5, 0.5]]}}, "measured": ["Measured at an unlisted temperature: a = 3.535 Å (McMasters et al., Journal of the Less Common Metals, 1971; COD 1510124). The relaxed volume is 11.0% larger."], "notes_on_the_results": {"notes": ["Relaxed ErAu: space group Pm-3m, 2 atoms in the primitive cell, 24.52 Å³ per atom, 12.33 g/cm³", "Neighbours: Er has 8 Au at 3.17 Å and 6 Er at 3.66 Å. Au has 8 Er at 3.17 Å [cube]. The shortest Au–Au distance is 3.66 Å.", "Formation energy: −0.945 eV per atom, from hcp Er (space group P6_3/mmc) and fcc Au (space group Fm-3m).", "Magnetism: no moments. No lower state came from starting with parallel spins. Er's 4f moment is left out, since its 4f electrons are held in the core.", "Band gap (vdW-DF2): none, so it is a metal. The density of states at the Fermi level, averaged over about 0.1 eV, is 0.51 per eV per atom."]}, "run_times": {"this_calculation": ["VASP, vdW-DF2 single point, 3 runs (2 atoms, light settings): from 12 s (5×5×5 k-mesh, spin-polarised) to 20 s (864 k-points, spin-polarised) on 16 vCPUs, summing to 45 s.", "The learned potential PET-OMat, finite-difference Hessian to precondition DFT's relaxation, 2 runs (2 atoms): 10 to 11 s each on 4 vCPUs (Intel Xeon).", "VASP, vdW-DF2 relaxation, 2 runs (2 atoms, 3 steps): 45 s (11×11×11 k-mesh) and 54 s (2,916 k-points) on 16 vCPUs (AMD EPYC).", "VASP, vdW-DF2 single point with band energies (2 atoms, 864 k-points, bands at 91 k-points): 24 s on 16 vCPUs (AMD EPYC).", "Together these used 46 vCPU-minutes."]}}